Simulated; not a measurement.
{"formula": "Fr2Hg3Ge2S8", "space_group": "P-1", "property": "relaxed structure and formation energy", "method": {"name": "r²SCAN+rVV10", "program": "dft", "known_error": "On compounds with a large volume per atom in our tests, it missed measured formation enthalpies by 0.06 eV per atom and volumes by 1.7% on average."}, "notes": ["A learned potential took the relaxation's first steps, and DFT finished it. No distortion of lower symmetry was looked for, except any that an order of spins or orbitals brings, so the crystal may be unstable against one.", "The values with spin–orbit coupling rest on a further run, with no atom moved. All the others leave it out.", "The hull is built from a list of measured and predicted phases of these elements, in the same method. Most of those were relaxed by a learned potential and then loosely by DFT, which in a few left the potential's cell as it was.", "A label such as Hg1 counts that element's sites, in the structure's order.", "Our list of phases has no other structure of this formula, so none was compared.", "Nearly all the compounds of Fr from which the hull is built are copies of like elements' compounds, so a missing competing phase is likelier than usual.", "Francium has no stable isotope, so this crystal is radioactive.", "The gap in r²SCAN+rVV10 is typically 20 to 30% too narrow, by our tests."], "values": {"formation_energy_eV_per_atom": -0.653, "energy_above_hull_meV_per_atom": 0, "band_gap_eV": 2.27, "gap_is_direct": false, "least_direct_gap_eV": 2.28, "density_g_per_cm3": 5.67, "volume_Å3_per_atom": 28.31, "magnetic_order": "none", "formation_energy_with_spin_orbit_eV_per_atom": -0.658, "band_gap_with_spin_orbit_eV": 2.26, "least_direct_gap_with_spin_orbit_eV": 2.28, "dimensions_of_bonding": 3, "is_polar": false, "nearest_neighbours_Å": {"Ge–S": 2.21, "Hg–S": 2.35, "Fr–S": 3.6}, "neighbours": {"Fr": "11 S at 3.60 to 4.29 Å and 1 Hg at 4.13 Å", "Hg1": "2 S at 2.35 Å (180° apart) [4 more S at 3.36 Å]", "Hg2": "4 S (3 at 2.42 to 2.60 and 1 at 2.99 Å) [HgS₄, with angles of 82 to 136°]", "Ge": "4 S (1 at 2.21, 2 at 2.22 and 1 at 2.25 Å) [GeS₄ tetrahedron, angles 103 to 112°]", "S1 and S2": "1 Ge at 2.21 to 2.25 Å, 1 Hg at 2.35 to 2.50 Å (Ge–S–Hg 90 to 94°) and 3 Fr at 3.60 to 4.20 Å", "S3": "1 Ge at 2.22 Å, 2 Hg at 2.60 and 2.99 Å and 2 Fr at 3.63 and 3.85 Å", "S4": "1 Ge at 2.22 Å, 1 Hg at 2.42 Å (Ge–S–Hg 104°) and 3 Fr (1 at 3.63, 1 at 3.72 and 1 at 4.29 Å)"}, "shortest_distances_of_other_pairs_Å": {"Hg–Ge": 3.33, "Hg–Hg": 3.72}, "lowest_mixture_of_other_formulas": [{"formula": "Fr2Ge2S5", "space_group": "C2/c", "share_of_atoms": 0.6, "formation_energy_eV_per_atom": -0.919, "structure_is_by_analogy": true}, {"formula": "HgS", "space_group": "P3_221", "share_of_atoms": 0.4, "formation_energy_eV_per_atom": -0.242, "structure_is_from": "the Materials Project"}], "energy_above_that_mixture_meV_per_atom": -4}, "structure": {"cell": {"a": 6.633, "b": 7.838, "c": 9.102, "alpha": 107.71, "beta": 92.42, "gamma": 107.71}, "sites": [["Fr", "2i", 0.3935, 0.546, 0.755], ["Hg", "1a", 0, 0, 0], ["Hg", "2i", 0.1931, 0.9293, 0.6155], ["Ge", "2i", 0.2339, 0.8379, 0.2378], ["S", "2i", -0.0013, 0.7063, 0.016], ["S", "2i", 0.1732, 0.6508, 0.3821], ["S", "2i", 0.2108, 0.1177, 0.3738], ["S", "2i", 0.4511, 0.1298, 0.8463]], "relaxed_in": "r²SCAN+rVV10", "before_relaxation": {"source": "a guess, made by putting other elements into another crystal's structure, with its cell estimated from like compounds, by learned potentials and a fit to DFT's volumes", "space_group": "P-1", "cell": {"a": 6.651, "b": 8.004, "c": 9.405, "alpha": 108.23, "beta": 92, "gamma": 106.82}, "sites": [["Fr", "2i", 0.3985, 0.544, 0.7619], ["Hg", "1a", 0, 0, 0], ["Hg", "2i", 0.1969, 0.9243, 0.6071], ["Ge", "2i", 0.2386, 0.8469, 0.2389], ["S", "2i", 0.0139, 0.7155, 0.0188], ["S", "2i", 0.1638, 0.655, 0.3726], ["S", "2i", 0.2128, 0.1224, 0.3723], ["S", "2i", 0.441, 0.127, 0.8363]]}}, "notes_on_the_results": {"notes": ["Through its 2 S, Hg1 shares corners with 2 Ge. Through its 4 S, Hg2 shares edges with 1 Hg and 1 Ge, and corners with 2 Ge. Through its 4 S, Ge shares an edge with 1 Hg, and corners with 3 Hg. That count leaves out Fr.", "The formation energy is relative to bcc Fr (a calculated form, as the solid has never been made), solid Hg, diamond Ge and orthorhombic S₈.", "The relaxed crystal is itself among the listed phases, one built by analogy with a form of Cs₂Hg₃Ge₂S₈.", "No moments survive from a start with parallel spins.", "The band gap is indirect, from the zone-boundary point k = (0, 0.5, −0.5) to Γ. The least direct gap lies at Γ. Here k is in the reciprocal axes of the conventional cell."]}, "run_times": {"relaxation_and_ground_state": ["The learned potential PET-MAD, first guess at the structure, which DFT may not use (15 atoms): 10 s on 4 vCPUs (AMD EPYC).", "r²SCAN+rVV10 single point, 2 runs (15 atoms): 39 s (100 k-points) and 42 s (24 k-points, spin-polarised) on 16 vCPUs (Intel Xeon).", "r²SCAN+rVV10 single point (15 atoms, 18 k-points): 57 s on 4 vCPUs (Intel Xeon).", "r²SCAN+rVV10 relaxation (15 atoms, 24 k-points, 10 steps): 2.8 min on 16 vCPUs (Intel Xeon).", "r²SCAN+rVV10 single point with band energies, 2 runs (15 atoms, 24 k-points): 24 s (bands at 29 k-points) and 27 s (bands at 117 k-points) on 16 vCPUs.", "r²SCAN+rVV10+SOC single point with band energies (15 atoms, 18 k-points, bands at 12 k-points): 65 s on 16 vCPUs (Intel Xeon).", "Together these used 1.7 vCPU-hours."]}}